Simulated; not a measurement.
{"formula": "LaAgZnGa2", "space_group": "I-4m2", "property": "relaxed structure and formation energy", "method": {"name": "r²SCAN", "program": "dft", "known_error": "On alloys and other crystals with few anions or none in our tests, it missed measured formation enthalpies by 0.05 eV per atom and volumes by 1.5% on average. Its competing phases and elements may have used any of our builds. Put on one zero, their energies agreed within 0.13 meV per atom in nine of ten, but about one magnetic run in fifty ended in another state."}, "notes": ["A learned potential took the relaxation's first steps, and DFT finished it. No distortion of lower symmetry was looked for, except any that an order of spins or orbitals brings, so the crystal may be unstable against one.", "The hull is built from a list of measured and predicted phases of these elements, in the same method. Most of those were relaxed by a learned potential and then loosely by DFT, which in a few left the potential's cell as it was.", "In our tests the cohesive energies of 22 transition metals missed by 0.4 eV per atom on average, and a compound carries its elements' errors in proportion.", "The states at the Fermi level are averaged over about 0.1 eV.", "The formation energy is relative to double hcp La, fcc Ag, hcp Zn and α-Ga.", "Our list of phases has no other structure of this formula, so none was compared."], "values": {"formation_energy_eV_per_atom": -0.525, "energy_above_hull_meV_per_atom": 16, "cohesive_energy_eV_per_atom": 3.32, "band_gap_eV": 0.0, "states_at_fermi_level_per_eV_per_atom": 0.35, "unenhanced_sommerfeld_coefficient_mJ_per_K2_per_mol_of_atoms": 0.83, "density_g_per_cm3": 7.38, "volume_Å3_per_atom": 20.31, "magnetic_order": "none", "dimensions_of_bonding": 3, "is_polar": false, "nearest_neighbours_Å": {"Ga–Ga": 2.48, "Ag–Ga": 2.6, "Zn–Ga": 2.6, "La–Ga": 3.33}, "neighbours": {"La": "8 Ga at 3.33 Å, 4 Ag at 3.44 Å and 4 Zn at 3.44 Å", "Ag": "4 Ga at 2.60 Å, 4 Zn at 3.09 Å and 4 La at 3.44 Å [distorted cuboctahedron]", "Zn": "4 Ga at 2.60 Å, 4 Ag at 3.09 Å and 4 La at 3.44 Å [distorted cuboctahedron]", "Ga": "1 Ga at 2.48 Å, 2 Ag at 2.60 Å, 2 Zn at 2.60 Å and 4 La at 3.33 Å"}, "lowest_mixture_of_other_formulas": [{"formula": "LaZn2Ga2", "space_group": "I4/mmm", "share_of_atoms": 0.5, "formation_energy_eV_per_atom": -0.59, "structure_is_from": "Alexandria"}, {"formula": "LaGa2", "space_group": "P6/mmm", "share_of_atoms": 0.3, "formation_energy_eV_per_atom": -0.819, "structure_is_from": "the Materials Project"}, {"formula": "Ag", "share_of_atoms": 0.2}], "energy_above_that_mixture_meV_per_atom": 16}, "structure": {"cell": {"a": 4.373, "c": 10.624}, "sites": [["La", "2a", 0, 0, 0], ["Ag", "2c", 0, 0.5, 0.25], ["Zn", "2d", 0, 0.5, 0.75], ["Ga", "4e", 0, 0, 0.3832]], "relaxed_in": "r²SCAN", "before_relaxation": {"source": "a calculated one from the Alexandria database", "space_group": "I-4m2", "cell": {"a": 4.41, "c": 10.674}, "sites": [["La", "2a", 0, 0, 0], ["Ag", "2c", 0, 0.5, 0.25], ["Zn", "2d", 0, 0.5, 0.75], ["Ga", "4e", 0, 0, 0.3837]]}}, "notes_on_the_results": {"notes": ["No lower state came from starting with parallel or opposed spins."]}, "run_times": {"relaxation_and_ground_state": ["The learned potential PET-MAD, first guess at the structure, which DFT may not use (5 atoms): 13 s on 4 vCPUs (AMD EPYC).", "r²SCAN single point, 11 runs: from 7 s (5 atoms, 400 k-points, light settings) to 32 s (10 atoms, 216 k-points, spin-polarised, light settings) on 4 vCPUs (AMD EPYC), summing to 2.5 min.", "r²SCAN single point (10 atoms, 256 k-points, spin-polarised, light settings): 16 s on 16 vCPUs (AMD EPYC).", "r²SCAN relaxation, 2 runs (5 atoms): 14 s (400 k-points, 5 steps) and 20 s (864 k-points, 4 steps) on 4 vCPUs (AMD EPYC).", "r²SCAN single point with band energies (5 atoms, 512 k-points, bands at 199 k-points): 20 s on 4 vCPUs (AMD EPYC).", "Together these used 19 vCPU-minutes."]}}